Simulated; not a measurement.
{"formula": "BeSiAs2", "space_group": "I-42d", "property": "point defect", "of": {"defect": "As on Si's site"}, "method": {"name": "HSE06 supercell at one k-point, with the atoms held where r²SCAN left them after a search in PBEsol, and corrected for its size", "program": "VASP 6.6.1, with our DFT code for the band gap and the permittivities, and pydefect 0.10.1 for the correction", "known_error": "This sort of defect wasn't checked systematically, but donors' levels deeper than 0.1 eV were 0.3 eV from measured ones on average, and anion vacancies' 0.5 eV."}, "notes": ["Charges from +1 to −1 were calculated, in a supercell of 48 atoms whose images lie 10.0 Å apart. There, at one mean-value k-point, away from Γ, VASP relaxed seven defect structures with PBEsol, and then, with r²SCAN, the best at each charge that the defect held. A relaxation stops, often at its first step in the second functional, once it is predicted to gain under 4 meV more in the first or 8 meV in the second, and that gain is counted. One that runs out of steps may have up to 50 meV left. The size correction (after Kumagai and Oba) uses a static permittivity of 10.5 to 10.8 by axis.", "Only the nearest neighbours are listed, so longer bonds may be left out.", "The remaining notes are on the crystal's structure and ground state.", "The gap in r²SCAN is typically 20 to 30% too narrow, by our tests."], "caution": "Some of these results are doubtful; see the notes after them.", "structure": {"cell": {"a": 5.334, "c": 10.646}, "sites": [["Be", "4a", 0, 0, 0], ["Si", "4b", 0, 0, 0.5], ["As", "8d", 0.2331, 0.25, 0.125]], "relaxed_in": "r²SCAN", "starting_structure": "a calculated one from the Materials Project"}, "values": {"host_band_gap_eV": 1.66, "stable_charges": [1, 0, -1], "transition_levels": [{"charges": "+1/0", "above_valence_band_eV": 1.18, "below_conduction_band_eV": 0.48}, {"charges": "0/-1", "above_valence_band_eV": 1.6, "below_conduction_band_eV": 0.06}]}, "ground_state": {"method": "r²SCAN", "program": "our DFT code", "energy_above_hull_meV_per_atom": 0, "magnetic_order": "none"}, "notes_on_the_results": {"notes": ["VASP then ran HSE06 on three of the defect's structures and on the perfect cell, with the atoms held. Those are the states that were stable in r²SCAN or might become so, and the hybrid hasn't tested any other charge. The valence-band top is the perfect cell's highest level, moved by r²SCAN's step from its k-point to the true top, and the gap of 1.7 eV is HSE06's by our DFT code.", "As the Fermi level rises through the gap, the defect's charge goes from +1 to 0, then −1. (+1/0) lies 1.18 eV above the valence-band top and 0.48 eV below the conduction-band bottom. (0/−1) lies 1.60 eV above the valence-band top and 0.06 eV below the conduction-band bottom.", "Counting from the valence-band top, the study from r²SCAN's energies, in the same gap, has (+1/0) at 1.06 eV; (0/−1) at 1.51 eV.", "At a charge of +1, it has 4 As at 2.45 Å, where Si had 4 As at 2.36 Å. At a charge of 0, with one unpaired electron and 76% of the atoms' spin on five As, it has 4 As at 2.50 Å, where Si had 4 As at 2.36 Å. At a charge of −1, it has 4 As at 2.52 to 2.56 Å, where Si had 4 As at 2.36 Å.", "The level (0/−1) lies so near the conduction-band bottom that the charge −1 may not be stable."]}, "run_times": {"this_property": ["Our DFT code, r²SCAN single point (8 atoms, 75 k-points): 7 s on 4 vCPUs (AMD EPYC).", "Our DFT code, HSE06 single point with band energies (8 atoms, 5×5×5 k-mesh, bands at 2 k-points): 38 s on 16 vCPUs (AMD EPYC).", "Our DFT code, r²SCAN single point with band energies (8 atoms, 147 k-points, bands at 4 k-points): 8 s on 4 vCPUs (AMD EPYC).", "Our DFT code, r²SCAN DFPT Γ-point phonons, permittivity and Born charges with their ground state (8 atoms, 147 k-points, further k-points of its own for the field's response): 25 s on 16 vCPUs (AMD EPYC).", "pydefect, finite-size charge corrections, 15 runs: 2 to 3 s each on 4 vCPUs, summing to 37 s.", "Its runs, timed or not, include those on the perfect crystal, and the semilocal search for the defect's structures."]}}